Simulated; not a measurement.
{"formula": "Mg4AuIn", "space_group": "Pmmm", "property": "Bader charges", "method": {"name": "r²SCAN, with Bader's analysis of the density", "program": "our DFT code", "known_error": "In our tests on over 100 crystals, our DFT code's and VASP's mean charges of an element differed by 0.01 e in the median, and by about 0.3 e at most, in perchlorates, where our DFT code's match a calculation with all the electrons."}, "notes": ["A Bader charge is not an oxidation state: in a salt it's usually smaller, and in an alloy it also counts how the atoms share the space.", "Our own script averages the atoms' charges, and gives any maximum of the density on a bond between two like atoms of a non-metal or metalloid to those atoms.", "Electrons between the atoms, as in an electride, count as an atom's unless the density has a maximum there.", "The values leave out spin–orbit coupling."], "structure": {"cell": {"a": 3.494, "b": 4.875, "c": 7.82}, "sites": [["Mg", "2q", 0, 0, 0.2772], ["Mg", "2t", 0.5, 0.5, 0.1843], ["Au", "1b", 0.5, 0, 0], ["In", "1g", 0, 0.5, 0.5]], "relaxed_in": "r²SCAN", "starting_structure": "a calculated one from the Alexandria database"}, "values": {"mean_charges_e": {"Mg": 1.43, "Au": -3.24, "In": -2.46}, "mean_basin_volumes_Å3": {"Mg": 8.4, "Au": 48.9, "In": 50.8}}, "ground_state": {"method": "r²SCAN", "program": "our DFT code", "energy_above_hull_meV_per_atom": 89, "magnetic_order": "none"}, "run_times": {"this_property": ["Our DFT code, r²SCAN single point with Bader charges (6 atoms, 700 k-points): 31 s on 4 vCPUs (Intel Xeon)."]}}